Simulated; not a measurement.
{"formula": "NdMg2", "space_group": "Fd-3m", "property": "orbital make-up of the electronic states", "method": {"name": "r²SCAN, with Löwdin's projections of the states", "program": "our DFT code", "known_error": "In our tests on 61 crystals, our DFT code and VASP agreed within 0.05 eV on a centre and 1 point on a share nine times in ten, but another choice of orbitals often changes a share by 10 to 60% of itself, and typically moves a centre by 0.1 eV, or by 0.3 for an early metal's d and 0.7 for a metal's p."}, "notes": ["Our DFT code projects the states on free atoms' orbitals, made orthogonal by Löwdin's method, and our own script averages over energy, so counts and shares are approximate.", "A shell's centre is the mean energy of the middle 80% of its filled states, over all its element's atoms, and its marks are the means around their 10% and 90% points. Its count includes its share of the bonds, so a formally empty shell has one too.", "Energies are from the Fermi level, and states are counted down to −17 eV. A shell may have gaps between its marks, so its centre is a mean and needn't be a level. Weight in a distant band can pull a mark far out, and the centre too.", "Densities of states are of both spins, and are converged to about 5%, except beside narrow peaks and in dips. Those at the Fermi level are averaged over about 0.1 eV, so beside a steep edge they take in its tail.", "The rest of the states lies in shells that aren't named, such as most elements' outer s, or in no orbital, as between the atoms. Most metals' empty p shells aren't projected on, so their neighbours' counts and shares take in part of that weight.", "The d shell of Nd is wide enough to take in part of the neighbours' states, so its weight in the filled states and at the Fermi level can be too high.", "The remaining notes are on the crystal's structure and ground state.", "Nd is calculated as trivalent, with its 4f electrons held in the core, so their moment and levels are left out. Its PAW file is pslibrary's, regenerated with an added f projector that was set by agreement with VASP."], "values": {"filled_shells": {"Nd 5d": {"electrons_per_atom": 2.7, "centre_eV": -1.13, "lower_mark_eV": -3.0, "upper_mark_eV": -0.2}}, "states_at_the_fermi_level_per_eV_per_atom": 0.94, "mean_states_per_eV_per_atom_in_ranges_from_the_fermi_level": {"−1.5 to 0 eV": 0.68, "−0.3 to 0 eV": 0.64, "0 to 0.3 eV": 1.21, "0 to 1.5 eV": 0.77}, "shares_at_the_fermi_level_percent": {"Nd 5d": 69, "the rest": 31}, "states_at_the_fermi_level_per_eV_per_atom_of_its_element": {"Nd 5d": 1.94}}, "structure": {"origin_choice": 2, "cell": {"a": 8.677}, "sites": [["Nd", "8a", 0.125, 0.125, 0.125], ["Mg", "16d", 0.5, 0.5, 0.5]], "relaxed_in": "r²SCAN", "starting_structure": "a measured one from the Crystallography Open Database"}, "ground_state": {"method": "r²SCAN", "program": "our DFT code", "energy_above_hull_meV_per_atom": 8, "magnetic_order_without_4f_moments": "none"}, "notes_on_the_results": {"notes": ["Within 1.5 eV of the Fermi level the density of states, per eV and atom and averaged over about 0.1 eV, is highest (1.36) at +0.40 eV. It stays above half of that from −0.08 to +0.83 eV. Within 1.5 eV of the Fermi level it is lowest (0.11) at +1.05 eV."]}, "run_times": {"this_property": ["Our DFT code, r²SCAN single point with density of states (6 atoms, 7×7×7 k-mesh, 13×13×13 k-mesh for the density of states): 15 s on 4 vCPUs (AMD EPYC)."]}}